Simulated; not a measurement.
{"formula": "FeRu3Al4", "space_group": "I4/mmm", "property": "Mössbauer parameters", "of": {"nucleus": "99Ru"}, "method": {"name": "r²SCAN", "program": "dft", "known_error": "In our tests its isomer shifts missed 11 measured ones by 0.06 mm/s on average, of a range of 1.9."}, "notes": ["The parameters are for atoms at rest. Velocities are for the γ ray of 89.4 keV. The coupling is eQVzz, for the excited level's tabulated quadrupole moment Q of +231 mb (Stone, IAEA, INDC(NDS)-0833, 2021). A site's number counts its element's sites in the structure's order.", "The hyperfine field rests on the calculated magnetic order, leaves out its orbital and dipolar parts, which can be as large, and isn't given as a value. In our tests on two oxides, with parallel spins, it was 0.9 and 2.9 times the measured one.", "The isomer shift is against Ru metal, from the density at the nucleus by a straight line that is fitted to the measured shifts of 11 sites. Four of those are complex ions, which we calculated in salts of our own choice. We haven't compared this nucleus's calculated couplings with measured ones.", "The gradients are those of the magnetic state, whose order, uneven filling of the orbitals or slight distortion can give a site a gradient or an asymmetry that the structure's symmetry forbids.", "The remaining notes are on the crystal's structure and ground state.", "r²SCAN puts the magnetic metals Cr, Fe and Co too low in energy beside many of their compounds, so one that has been made can seem unstable, most of all where that element is among its competing phases.", "r²SCAN can give a metal moments that are too large, or that the real one lacks, and can choose the wrong order."], "values": {"sites": {"Ru1": {"isomer_shift_mm_per_s": -0.37, "quadrupole_coupling_mm_per_s": -0.44, "Vzz_1e21_V_per_m2": -5.71, "asymmetry": 0.13, "Vzz_axis": "along c", "contact_hyperfine_field_T": null}, "Ru2": {"isomer_shift_mm_per_s": -0.4, "quadrupole_coupling_mm_per_s": 0.04, "Vzz_1e21_V_per_m2": 0.46, "asymmetry": 0.02, "Vzz_axis": "at 41° to its shortest bond (to Al)", "contact_hyperfine_field_T": null}}, "mean_isomer_shift_mm_per_s": -0.39}, "structure": {"cell": {"a": 4.266, "c": 11.595}, "sites": [["Fe", "2a", 0, 0, 0], ["Ru", "2b", 0, 0, 0.5], ["Ru", "4e", 0, 0, 0.2436], ["Al", "8g", 0, 0.5, 0.1274]], "relaxed_in": "r²SCAN", "starting_structure": "a calculated one from the Alexandria database"}, "ground_state": {"method": "r²SCAN", "program": "dft", "energy_above_hull_meV_per_atom": 35, "magnetic_order": "antiferromagnetic"}, "notes_on_the_results": {"notes": ["At Ru1 the calculation gives a contact hyperfine field of zero.", "At Ru2 the calculation gives a contact hyperfine field of size 7.9 T.", "By Löwdin's projections, Ru1's d orbitals hold 7.70 electrons, and dxy + dx²−y² − (dxz + dyz)/2 − dz² is +0.01, with z along the axis of Vzz; Ru2's d orbitals hold 7.66 electrons, and dxy + dx²−y² − (dxz + dyz)/2 − dz² is 0.00, with z along the axis of Vzz. These counts move charge from anions to cations, so they compare only between sites with like neighbours, and to about 0.03 electron. A positive imbalance makes Vzz more positive, but uneven p orbitals, which aren't counted, often outweigh it."]}, "run_times": {"this_property": ["r²SCAN single point with electric field gradients, 2 runs (16 atoms, spin-polarised): 28 s (480 k-points) and 50 s (972 k-points) on 16 vCPUs (AMD EPYC).", "r²SCAN single point (16 atoms, 480 k-points, spin-polarised): 44 s on 16 vCPUs (AMD EPYC).", "Together these used 33 vCPU-minutes."]}}